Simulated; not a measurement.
{"step": "N2O* → NO* + N*", "face": "Ru(0001)", "about": "Part of a network of reactions for the thermal atomic layer deposition of Ru on itself. The slab was cut from the crystal at rev-vdW-DF2's lattice (a = 2.711, c = 4.276 Å), and is 6.4 Å thick, with its lowest 50% of atoms held. In rev-vdW-DF2's tests of this slab with Cl, CO and an adatom, a finer k-mesh than the energies' moved an energy of adsorption by up to 0.01 eV (0.5%), a wider cell (where the site was the same) by 0.01 eV (0.6%), and more held layers by 0.07 eV (3.3%), where the percentages are of those energies' mean size.", "method": "Plane-wave PAW DFT in our DFT code. rev-vdW-DF2 made the structures and vibrations, from starts that learned potentials proposed, and r²SCAN+rVV10, optB88-vdW and RPBE are single points on those structures. optB88-vdW is close kin to rev-vdW-DF2, so their agreement shows little, and RPBE has no dispersion, so it binds large fragments too weakly. A star marks what is adsorbed. Each fragment is alone in its cell on a clean face, where a film that grows is crowded and rough. Energies are electronic, with no zero-point energy unless they say so. The slab is Ru64, with its lowest 32 atoms held, in a cell of 1.02 nm² by 22.5 Å, with a dipole correction. Its k-mesh is 2×2 shifted for structures and 3×3 shifted for energies, which are extrapolated from a Gaussian smearing of 0.2 eV. Each energy had a search for lower electronic states. rev-vdW-DF2's also tested for a magnet, and the other methods have spin only where it found one. Wavenumbers are with the slab held still, so by the reduced mass the stretch of a bond to one of its atoms is too low, by up to about half where that atom is much the lighter. Reactants and products are each at their lowest found, and apart, from runs that aren't among those timed here. For a metal complex that any cycle doses, a whole silane, H2, O2, O3 and N2O, that is only among the forms in which it lands from the gas. Free molecules and solids were relaxed in rev-vdW-DF2 too, in cells and meshes of their own, and each method has one cutoff for them and the slab. Atoms count as bonded within 1.22 times the sum of their covalent radii plus 0.1 Å, and hollows of different stacking aren't told apart.", "search": "The learned potential PET-MAD began 18 scans and 40 guesses with the bonds half made, and refined the lowest, which it also tried at 24 other places. Another learned potential climbed from 32 copies of the lowest tops. DFT tried 2 of the lowest paths, and a lower one may exist. Moves between sites and conformers are taken to be faster than the step. One calculator jumped between all these structures, which is the likely cause of any warning on its trajectory's energy.", "known_errors": ["Against 15 barriers of small molecules on Ru, Rh, Ir and NiAl, derived from measurements (three are those of functionals that match molecular beams, one of them RPBE), the mean absolute error was 0.41 eV (46% of the mean size) in rev-vdW-DF2, 0.50 (55%) in r²SCAN+rVV10, 0.35 (39%) in optB88-vdW and 0.16 (18%) in RPBE. On average rev-vdW-DF2 put the 7 from the gas 0.56 eV (77%) too low, the 5 splittings on the surface 0.29 eV (31%) too low and the 3 recombinations 0.28 eV (22%) too high. In rev-vdW-DF2, 29 differences between them of over 0.2 eV (0.87 on average) were 58% off, and 86% had the right sign. So rev-vdW-DF2 missed our pass mark (0.2 eV and 25%, with differences under 50% off and 85% right in sign). RPBE met it. Trends between faces are barely tested. No measured case had a halogen, a precursor or a large ligand, or was on Mo or a silicide.", "A random 162 steps were searched again on PET-MAD alone, about three times as hard and from another seed. In rev-vdW-DF2 its top was over 0.1 eV lower (about 14% of a typical barrier) in 24, and that much higher in 11. Only 10 of the lower ones were converged saddles that lead to the products, and those were at most 0.5 eV lower.", "As a test of the program alone, VASP made r²SCAN+rVV10 single points on the same structures for 1099 steps of smaller fragments without spin. Its barriers differed from our DFT code's by a mean 0.004 eV (0.6% of their mean size), and by at most 0.03."], "outcome": "The top is a saddle that was converged on DFT's forces, with a negative curvature along its mode. DFT relaxations from its two sides gave the structures before and after it. Those could stop at 0.05 eV/Å, so either may be a shelf and no true minimum.", "top_above_the_reactants_eV": {"rev-vdW-DF2": 0.07, "r²SCAN+rVV10": 0.1, "optB88-vdW": 0.07, "RPBE": 0.05, "range": "0.05 eV, of values near zero (0.03 eV without RPBE)"}, "top_above_the_free_molecule_eV": {"rev-vdW-DF2": -1.18, "r²SCAN+rVV10": -1.37, "optB88-vdW": -1.15, "RPBE": -0.15, "range": "1.22 eV, 127% of their mean size (0.22 eV without RPBE)", "signs": "agree"}, "reaction_energy_eV": {"rev-vdW-DF2": -2.16, "r²SCAN+rVV10": -2.24, "optB88-vdW": -2.15, "RPBE": -2.19, "range": "0.09 eV, 4% of their mean size (0.09 eV without RPBE)", "signs": "agree"}, "rates": {"about": "By transition-state theory, at kT/h over the highest in free energy of the top and the two sides, with no tunnelling, diffusion or count of equivalent paths. Where two fragments meet, a constant is per site, and is to be multiplied by both coverages. The adsorbate's atoms vibrate harmonically on a rigid slab, with imaginary modes and those under 50 cm⁻¹ raised to that, which understates the entropy of what is loosely bound.", "°C": [200, 300, 400], "forward": {"rev-vdW-DF2_zero_point_change_to_the_top_eV": -0.02, "rev-vdW-DF2_prefactor_over_the_top_at_300_°C_per_s": "5.6e+12", "log10_rate_constant_per_s": {"rev-vdW-DF2": [12.2, 12.3, 12.4], "r²SCAN+rVV10": [11.9, 12.1, 12.2], "optB88-vdW": [12.2, 12.4, 12.4], "RPBE": [12.4, 12.5, 12.5], "range": [0.5, 0.4, 0.3], "range_without_RPBE": [0.3, 0.3, 0.2]}}, "backward": {"rev-vdW-DF2_zero_point_change_to_the_top_eV": -0.03, "rev-vdW-DF2_prefactor_over_the_top_at_300_°C_per_s": "4.3e+12", "log10_rate_constant_per_s": {"rev-vdW-DF2": [-10.8, -6.7, -3.8], "r²SCAN+rVV10": [-11.9, -7.6, -4.6], "optB88-vdW": [-10.7, -6.6, -3.7], "RPBE": [-10.9, -6.8, -3.9], "range": [1.2, 1.0, 0.9], "range_without_RPBE": [1.2, 1.0, 0.9]}}, "from_the_gas": {"about": "Of an ideal gas that is trapped at every collision, and then either leaves or takes this step, on 15 sites a nm².", "collisions_per_site_and_s_at_10_Pa": [12000.0, 11000.0, 10000.0], "log10_chance_per_collision": {"rev-vdW-DF2": [0.0, 0.0, 0.0], "r²SCAN+rVV10": [0.0, 0.0, 0.0], "optB88-vdW": [0.0, 0.0, 0.0], "RPBE": [-2.1, -2.4, -2.5], "range": [2.1, 2.4, 2.5], "range_without_RPBE": [0.0, 0.0, 0.0]}}}, "in_rev-vdW-DF2": {"apart": {"N2O*": "N to 3 Ru; N to 1 Ru; O to 1 Ru", "N*": "N to 3 Ru", "NO*": "N to 3 Ru"}, "along_the_path": {"before": {"eV_against_the_top_on_the_structures_mesh": -0.07, "parting_N1–N2_Å": 1.38, "bonded": "N to 3 Ru; N to 1 Ru; O to 1 Ru"}, "top": {"eV_against_the_top_on_the_structures_mesh": 0.0, "parting_N1–N2_Å": 1.62, "bonded": "N to 3 Ru; N to 1 Ru; O to 1 Ru"}, "after": {"eV_against_the_top_on_the_structures_mesh": -1.83, "parting_N1–N2_Å": 2.91, "bonded": "N to 3 Ru (×2); O to 1 Ru"}}, "at_the_top": {"bonds_to_the_slab_Å": {"N1–Ru(s)": [1.96, 2.02, 2.05], "N2–Ru(s)": [2.08], "O3–Ru(s)": [2.13]}, "own_bonds_Å": {"N1–N2": 1.62, "N2–O3": 1.29}, "bader_charge_e": -1.18, "bader_charges_e": {"N1": -0.7, "N2": 0.07, "O3": -0.55}, "work_function_eV": {"clean": 5.3, "with_it": 5.59}, "d_band_centre_of_the_bonded_atoms_when_clean_eV": -1.46, "largest_move_of_a_slab_atom_Å": 0.13, "wavenumbers_cm-1": "340i 176 220 334 387 450 488 631 1021", "structure_Å": "N1 0.00 0.00 1.21; N2 -0.44 1.34 2.01; O3 -1.73 1.43 2.03; Ru(s) -1.33 -0.83 0.03; Ru(s) 1.52 -0.75 0.11; Ru(s) 0.13 1.67 0.03; Ru(s) -2.56 1.61 0.08"}}, "run_times": ["a search for a fragment's poses with the learned potential PET-MAD (67 atoms): 562 s on 16 vCPUs (AMD EPYC).", "a search for a step's saddles with the learned potential PET-MAD (67 atoms): 341 s on 16 vCPUs (AMD EPYC).", "rev-vdW-DF2 search for a saddle and its ends in our DFT code, with the learned potential PET-MAD choosing the steps (67 atoms): 705 s on 16 vCPUs (AMD EPYC).", "rev-vdW-DF2 relaxation of a slab in our DFT code (64 atoms): 29 s on 16 vCPUs (AMD EPYC).", "rev-vdW-DF2 single point on a slab in our DFT code, with a search for lower electronic states, 3 runs (64 to 67 atoms): 16 to 310 s each on 16 vCPUs (AMD EPYC).", "r²SCAN+rVV10 single point on a slab in our DFT code, with a search for lower electronic states, 2 runs (64 to 67 atoms): 130 to 142 s each on 16 vCPUs (AMD EPYC).", "optB88-vdW single point on a slab in our DFT code, with a search for lower electronic states, 2 runs (64 to 67 atoms): 32 to 58 s each on 16 vCPUs (AMD EPYC).", "RPBE single point on a slab in our DFT code, with a search for lower electronic states, 2 runs (64 to 67 atoms): 24 to 44 s each on 16 vCPUs (AMD EPYC).", "searches for saddles and their ends with a learned potential, and not DFT (67 atoms): 15 s on one shared H100.", "rev-vdW-DF2 force constants of an adsorbate by finite differences in our DFT code (67 atoms): 261 s on 16 vCPUs (AMD EPYC)."]}